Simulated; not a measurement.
{"property": "segregation of a dopant, solute or vacancy to a planar fault", "host": "Ti", "host_structure": "hcp", "fault": "I2 stacking fault on (0 0 0 1)", "guest": "Zr on a site of Ti", "series": ["Guests on sites of Ti at the I2 stacking fault on (0 0 0 1) in hcp Ti"], "definition": "A segregation energy is that of the cell with the guest at a site, less that with it at the reference, 10.5 Å from the fault's middle. A negative one means that the fault binds the guest.", "method": "r²SCAN, with plane waves and PAW, in a fixed periodic cell of 120 sites, in which the faults lie 23 Å apart and the guest 10.2 Å from its images. The learned potential PET-MAD, which knows no charge, relaxed 15 starts, with the guest or its neighbours pushed off each site. r²SCAN relaxed every atom, from each ideal site, keeping each start's symmetry. The plane waves faded out smoothly about a cutoff of 360 eV, with Gaussian smearing of 0.2 eV, and energies are taken to zero width. It was relaxed on 3×3×1 k-points, and its energy is on 6×6×2. The DFT code's search for lower electronic states ran on each final structure, on the coarser mesh, and included magnetic ones. PBEsol and RPBE repeated the main sites as single points on r²SCAN's structures, at 330 and 330 eV. The structures were scaled by 0.989 for PBEsol and 1.011 for RPBE, which brings the pure host to that functional's own volume. There is no spin–orbit coupling, and no vibration or temperature. Neighbours are listed out to 3.51 Å, or to 1.22 times the nearest one's distance if that is more.", "known_errors": "No segregation energy has been checked directly. The changes that they imply in an intrinsic fault's energy missed their check against four measured alloys of Cu and Ag, with 5 to 10% of solute: all fell, as measured, but the median error was 75% (8 mJ/m²), and the three of Cu fell too far. Wider or longer cells, or denser k-meshes, moved the energies of ten substitutional solutes in nonmagnetic elemental metals by 0.005 eV (5%) on average, and at most by 0.02. Larger cells weren't tried in compounds. A search with three times the starts and no symmetry changed one of 13 cases drawn at random, none of them an interstitial, by over 0.01 eV. That was Ni in TiN, by 0.06, which can leave its site in several directions. A metal's expansion is an estimate, corrected by the finer mesh's stress and a guessed stiffness, and can differ by 0.05 Å from its relaxed structure's.", "segregation_energy_on_the_site_nearest_the_fault's_middle_eV": {"r2SCAN": -0.104, "PBEsol": -0.109, "RPBE": -0.076}, "agreement": "The methods agree on the sign. They span 0.033, or 34% of their mean size.", "sites": [{"height_ang": -1.17, "segregation_energy_eV": {"r2SCAN": -0.104, "PBEsol": -0.109, "RPBE": -0.076}, "r2SCAN": {"without_the_guest": {"stacking": "cubic", "neighbours_ang": "3 Ti at 2.888, 3 Ti at 2.895, 6 Ti at 2.936"}, "neighbours_ang": "3 Ti at 2.940, 6 Ti at 2.990, 3 Ti at 2.997", "move_off_the_site_ang": 0.07, "segregation_on_the_coarser_mesh_eV": -0.105}}, {"height_ang": -3.51, "segregation_energy_eV": {"r2SCAN": 0.001, "PBEsol": 0.001, "RPBE": 0.003}, "r2SCAN": {"without_the_guest": {"stacking": "hexagonal", "neighbours_ang": "3 Ti at 2.883, 3 Ti at 2.888, 6 Ti at 2.936"}, "neighbours_ang": "3 Ti at 2.945, 3 Ti at 2.965, 6 Ti at 2.978", "move_off_the_site_ang": 0.02, "segregation_on_the_coarser_mesh_eV": 0.001}}, {"height_ang": -5.84, "segregation_energy_eV": {"r2SCAN": -0.008}, "r2SCAN": {"without_the_guest": {"stacking": "hexagonal", "neighbours_ang": "3 Ti at 2.868, 3 Ti at 2.883, 6 Ti at 2.936"}, "neighbours_ang": "3 Ti at 2.936, 3 Ti at 2.948, 6 Ti at 2.982", "move_off_the_site_ang": 0.0, "segregation_on_the_coarser_mesh_eV": -0.007}}, {"height_ang": -8.16, "segregation_energy_eV": {"r2SCAN": 0.002}, "r2SCAN": {"without_the_guest": {"stacking": "hexagonal", "neighbours_ang": "3 Ti at 2.868, 3 Ti at 2.876, 6 Ti at 2.936"}, "neighbours_ang": "6 Ti at 2.940, 6 Ti at 2.982", "move_off_the_site_ang": 0.01, "segregation_on_the_coarser_mesh_eV": 0.001}}, {"height_ang": -10.48, "role": "the reference", "stands_at_eV": 0.0, "r2SCAN": {"without_the_guest": {"stacking": "hexagonal", "neighbours_ang": "3 Ti at 2.871, 3 Ti at 2.876, 6 Ti at 2.936"}, "neighbours_ang": "3 Ti at 2.938, 3 Ti at 2.943, 6 Ti at 2.982", "move_off_the_site_ang": 0.0}}], "change_in_the_fault's_energy_for_each_percent_of_those_sites_mJ_per_m2": {"about": "It's an estimate for dilute guests spread at random, with no segregation. One part sums the energies on the 6 atomic planes of Ti nearest the fault, and is uncertain by about 0.6, from the reference alone. The other is from the fault's own stress, as each per cent changes the lattice by +0.117%, taken as alike along all axes.", "r2SCAN": -3.8, "its_parts": {"from_the_sites": -4.8, "from_the_lattice": 0.9}}, "relaxation_volume_at_the_reference_from_the_cell's_pressure_r2SCAN_ang3": 6.1, "clean_fault_r2SCAN": {"energy_mJ_per_m2": 343, "expansion_along_the_normal_ang": 0.08, "volume_for_each_site_ang3": 17.38}, "perfect_crystal_r2SCAN": {"space_group": "P6_3/mmc (194)", "unstrained_cell_to_which_the_indices_refer": {"a_ang": 2.936, "b_ang": 2.936, "c_ang": 4.639, "alpha": 90.0, "beta": 90.0, "gamma": 120.0}, "bulk_modulus_at_fixed_shape_and_sites_GPa": 117}, "structures_r2SCAN": {"about": "The atoms are those nearest the guest, in Å from it, with z along the fault's normal.", "cell_ang": [[8.808, -5.085, 0.0], [0.0, 10.17, 0.0], [-1.468, -0.848, 23.278]], "at_a_height_of_-1.17_ang": ["Zr 0.000 0.000 0.000", "Ti -1.561 -0.901 -2.322", "Ti 1.560 -0.901 -2.323", "Ti 0.000 1.802 -2.323", "Ti 1.489 -2.590 0.082", "Ti -1.498 2.585 0.082", "Ti 1.498 2.586 0.082", "Ti 2.989 0.004 0.082", "Ti -1.492 -2.591 0.082", "Ti -2.990 0.004 0.082", "Ti 0.003 -1.713 2.459", "Ti -1.482 0.859 2.459", "Ti 1.484 0.857 2.459", "Ti 2.874 1.659 -2.276", "Ti 0.000 -3.320 -2.276", "Ti -2.875 1.660 -2.276", "Ti -2.930 -1.692 2.405", "Ti 2.933 -1.690 2.404", "Ti 0.003 3.385 2.404", "Ti 0.000 0.000 -4.563", "Ti 2.898 -3.426 -2.285", "Ti -1.518 4.223 -2.285", "Ti 4.416 -0.798 -2.285", "Ti 1.517 4.223 -2.285", "Ti -1.470 -0.848 4.756", "Ti 1.474 -0.849 4.760", "Ti 0.001 1.701 4.760", "Ti 4.401 2.541 0.015", "Ti 0.000 -5.082 0.015", "Ti -4.401 2.541 0.015"], "at_the_reference": ["Zr 0.000 0.000 0.000", "Ti -1.512 -0.873 -2.362", "Ti 1.513 -0.873 -2.362", "Ti 0.000 1.746 -2.362", "Ti -1.513 -0.873 2.369", "Ti 1.512 -0.873 2.369", "Ti 0.000 1.746 2.369", "Ti 1.477 2.591 0.000", "Ti 2.982 -0.017 0.000", "Ti -1.506 -2.574 0.000", "Ti 1.505 -2.574 0.000", "Ti -2.982 -0.017 0.000", "Ti -1.476 2.591 0.000", "Ti 2.918 1.685 -2.320", "Ti 0.000 -3.369 -2.320", "Ti -2.917 1.685 -2.320", "Ti 2.917 1.684 2.327", "Ti 0.000 -3.369 2.327", "Ti -2.918 1.684 2.327", "Ti -0.001 -0.001 4.633", "Ti 0.000 0.000 -4.636", "Ti 2.944 -3.403 -2.328", "Ti 4.419 -0.848 -2.328", "Ti -1.475 4.251 -2.328", "Ti 1.475 4.251 -2.328", "Ti 2.943 -3.404 2.334", "Ti -1.476 4.250 2.334", "Ti -4.419 -0.847 2.334", "Ti -2.943 -3.403 2.334", "Ti 4.398 2.539 0.000"]}, "run_times": ["r²SCAN relaxation of the perfect crystal, in the DFT code (2 atoms): 17 s on 8 vCPUs (AMD EPYC).", "r²SCAN relaxation of a fault, with single points of it and of the perfect crystal, in the DFT code (10 atoms): 127 s on 16 vCPUs (AMD EPYC).", "a search of a guest's sites and forms on the learned potential PET-MAD (120 atoms): 43 s on 16 vCPUs (AMD EPYC).", "r²SCAN runs of the wide cell without a guest, in the DFT code, 2 runs (120 atoms): 117 to 194 s each on 16 vCPUs (AMD EPYC).", "r²SCAN relaxation and single point of a guest at one site, in the DFT code, 5 runs (120 atoms): 46 to 70 s each on one H100.", "PBEsol search for the perfect crystal's volume, in the DFT code (2 atoms): 5 s on 8 vCPUs (AMD EPYC).", "PBEsol single points on r²SCAN's structures, in the DFT code, 3 runs (120 atoms): 463 to 1,027 s each on 16 vCPUs (Intel Xeon).", "RPBE search for the perfect crystal's volume, in the DFT code (2 atoms): 7 s on 8 vCPUs (AMD EPYC).", "RPBE single points on r²SCAN's structures, in the DFT code, 3 runs (120 atoms): 402 to 830 s each on 16 vCPUs (AMD EPYC, Intel Xeon)."]}